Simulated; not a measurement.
{"subject": "a clean grain boundary", "material": "Nb (bcc)", "boundary": "Σ5 (210)[001] symmetric tilt boundary", "method": "Plane-wave PAW DFT in our DFT code, at 0 K, without vibrations or spin–orbit coupling. The cell is a periodic bicrystal of 34 atoms, with two equivalent boundaries about 13 Å apart. r²SCAN relaxed its atoms (to 0.01 eV/Å, from a shaken start in place of the program's test for saddles) and its third vector, with the other two held at r²SCAN's bulk lattice. The boundary's energy is the bicrystal's excess over the perfect crystal, on the same k-points in the plane. The work of separation is the energy to part one boundary into two faces in the same repeat, so it has no plastic work and no larger reconstruction. The faces are as the cut leaves them, and may keep part of the boundary. r²SCAN relaxed the faces on a coarser mesh, and their energy is on the bicrystal's. The values in PBEsol and RPBE are single points on r²SCAN's structures, scaled evenly to each method's own bulk volume. The bicrystal's mesh has 132 k-points, a Gaussian smearing of 0.15 eV is extrapolated to none, and the smooth cutoff's middle is 450 eV in r²SCAN, 450 eV in PBEsol and 450 eV in RPBE. The search for lower electronic states was on for these energies.", "search": "Potentials only proposed the structures. 3,015 trials, many with annealing, varied the grains' slide and the boundary's number of atoms, in repeats of up to 4 coincidence cells. Most ran on the learned potential NEP89, and the learned potential PET-MAD ranked the best. The first two searches, which were independent, ended on the same energy. r²SCAN relaxed 7 candidates, and this is the lowest that ended soundly, or the simplest within 0.003 J/m² plus 0.7% of it. The cut is the weakest that the potential found among 20 flat and wavy ones.", "lab_check": "This sort missed its lab check, of clean boundaries in metals. The median of three of our higher-energy boundaries stood for a polycrystal. The energies were measured hot, and ours are at 0 K. Works of separation are unchecked.", "our_tests": "These are of samples from all our crystals. Of 62 boundaries searched again, about three times as long and from other seeds, 4 fell by 3 to 5% in energy and no other by over 1%. In 30, grains 1.7 times as thick changed the energy by 1.3% on average (at most 6.5%), and the excess volume by 0.03 Å (10% of its mean). Relaxing 13 again, with no symmetry and the program's own tolerances and test for saddles, left 12 within 0.5%, while one grain of the other transformed. On six, VASP's r²SCAN was within 3% of our DFT code's in the work of separation, and in the energy within 4%, or 0.003 J/m² for a twin of 0.02.", "geometry": {"relation": "The upper grain is the lower one turned by 180° about the boundary's normal.", "disorientation_deg": 36.9, "lower_grain's_directions": {"x": "[001]", "y": "[1-20]"}, "r²SCAN_lattice_constants_A": [3.303, 3.303, 3.303], "in_series": ["symmetric tilt about [001], at 53.1° (the tilt angle, which is 0° on (100))", "symmetric tilt about [11-2], at 101.5° (the tilt angle, which is 0° on (1-10))", "the misorientation of the (310) twin, on other planes through [001], at 45.0° (the plane's inclination to (310))"]}, "boundary_energy_J_m2": {"r²SCAN": 1.2, "PBEsol": 1.29, "RPBE": 1.16}, "work_of_separation_J_m2": {"r²SCAN": 3.57, "PBEsol": 3.78, "RPBE": 3.04}, "agreement": "The methods agree on the sign of the boundary's energy, and span 11% of r²SCAN's value. The methods agree on the sign of the work of separation, and span 21% of r²SCAN's value.", "r²SCAN_form": {"about": "A bond joins atoms within 3.99 Å. An atom is disturbed if its nearest shells, of twelve or more atoms, lie, as a root mean square, over a tenth of the shortest bond from their places in either grain. A hole's radius is the distance from its middle to the nearest nucleus. Counts are for one boundary.", "excess_volume_A3_per_A2": 0.16, "repeat_in_coincidence_cells": 1, "repeat's_area_A2": 24.4, "the_boundary's_plane_is": "no mirror or glide plane", "disturbed_atoms_per_nm2": 24.6, "net_bonds_missing_per_nm2": 8.2, "bonds_cut_in_separation_per_nm2": 49.2, "shortest_distances_A": {"bicrystal": {"Nb–Nb": 2.58}, "bulk": {"Nb–Nb": 2.86}}, "roomiest_hole's_radius_A": {"bicrystal": 2.18, "bulk": 1.85}}, "r²SCAN_sites": {"about": "The 7 most disturbed of the boundary's unlike sites, and then the bulk's.", "columns": ["element", "height_over_the_boundary_A", "in_each_repeat", "bonds", "shortest_bond_A", "mean_bond_A", "voronoi_volume_A3", "bader_charge_e"], "rows": [["Nb", 0.0, 1, 12, 2.59, 2.96, 17.7, -0.18], ["Nb", 0.0, 1, 16, 2.84, 3.22, 20.0, 0.15], ["Nb", 1.21, 2, 13, 2.58, 3.07, 19.0, -0.01], ["Nb", 2.09, 2, 13, 2.59, 3.01, 17.5, -0.1], ["Nb", 2.56, 2, 14, 2.79, 3.08, 18.8, 0.1], ["Nb", 3.38, 2, 14, 2.68, 3.07, 18.0, -0.03], ["Nb", 4.18, 2, 14, 2.76, 3.05, 17.9, 0.02], ["Nb", "bulk", null, 14, 2.86, 3.05, 18.0, 0.0]]}, "r²SCAN_other_forms": [{"repeat_in_coincidence_cells": 2, "boundary_energy_J_m2": 1.238, "excess_volume_A3_per_A2": 0.2}, {"repeat_in_coincidence_cells": 4, "boundary_energy_J_m2": 1.257, "excess_volume_A3_per_A2": 0.19}], "r²SCAN_structure": {"about": "The relaxed bicrystal, in Cartesian Å. One boundary lies at z = 12.72, and the other at about 0.", "cell": [[3.303, 0.0, 0.0], [0.0, 7.387, 0.0], [0.0, 0.0, 25.444]], "atoms": ["Nb 0.00 0.59 0.00", "Nb 1.65 5.63 0.00", "Nb 2.09 2.85 1.21", "Nb 0.21 5.15 2.09", "Nb 1.78 0.02 2.56", "Nb 0.20 2.17 3.38", "Nb 1.86 4.43 4.18", "Nb 0.16 6.67 4.90", "Nb 1.82 1.45 5.58", "Nb 0.19 3.69 6.36", "Nb 1.82 5.94 7.14", "Nb 0.16 0.71 7.82", "Nb 1.86 2.95 8.54", "Nb 0.20 5.22 9.34", "Nb 1.78 7.37 10.17", "Nb 0.21 2.23 10.63", "Nb 2.09 4.53 11.51", "Nb 0.00 6.80 12.72", "Nb 1.65 1.75 12.72", "Nb 1.21 4.53 13.94", "Nb 3.10 2.23 14.81", "Nb 1.52 7.37 15.28", "Nb 3.10 5.22 16.10", "Nb 1.44 2.95 16.90", "Nb 3.14 0.71 17.63", "Nb 1.48 5.94 18.30", "Nb 3.11 3.69 19.08", "Nb 1.48 1.45 19.86", "Nb 3.14 6.67 20.54", "Nb 1.44 4.43 21.26", "Nb 3.10 2.17 22.06", "Nb 1.52 0.02 22.89", "Nb 3.10 5.15 23.35", "Nb 1.21 2.85 24.23"]}, "run_times": ["search for the boundary's low forms, on the learned potential NEP89 (in LAMMPS) and the learned potential PET-MAD, 2 runs: 392 to 430 s each on 16 vCPUs (AMD EPYC, Intel Xeon).", "r²SCAN relaxation of the bulk, in our DFT code (1 atoms): 16 s on 16 vCPUs (AMD EPYC).", "r²SCAN relaxation of one form of the boundary, with single points of it and of the perfect crystal, in our DFT code, 3 runs (34 atoms): 157 to 175 s each on 8 vCPUs (AMD EPYC).", "r²SCAN relaxation of one form of the boundary, with single points of it and of the perfect crystal, in our DFT code, 3 runs (66 to 70 atoms): 130 to 237 s each on 16 vCPUs (AMD EPYC).", "r²SCAN relaxation of one form of the boundary, with single points of it and of the perfect crystal, in our DFT code (138 atoms): 368 s on 32 vCPUs (AMD EPYC).", "search for the boundary's lowest vacancy and self-interstitial, on the search's potentials (136 atoms): 190 s on 16 vCPUs (AMD EPYC).", "r²SCAN relaxation of the boundary's supercell, in our DFT code, 3 runs (136 to 138 atoms): 65 to 391 s each on 16 vCPUs (AMD EPYC).", "search for the weakest cut, on the learned potential PET-MAD (34 atoms): 28 s on 16 vCPUs (AMD EPYC).", "r²SCAN relaxation and single point of the cleaved cell, in our DFT code (34 atoms): 280 s on 16 vCPUs (AMD EPYC).", "r²SCAN single points of the bicrystal and the perfect crystal, in our DFT code, 2 runs (34 to 66 atoms): 191 to 1,835 s each on 16 vCPUs (AMD EPYC, Intel Xeon).", "PBEsol relaxation of the bulk, in our DFT code (1 atoms): 12 s on 16 vCPUs (AMD EPYC).", "PBEsol single points of the bicrystal and the perfect crystal, in our DFT code (34 atoms): 212 s on 8 vCPUs (AMD EPYC).", "PBEsol single point of the cleaved cell, in our DFT code (34 atoms): 200 s on 16 vCPUs (AMD EPYC).", "RPBE relaxation of the bulk, in our DFT code (1 atoms): 12 s on 16 vCPUs (AMD EPYC).", "RPBE single points of the bicrystal and the perfect crystal, in our DFT code (34 atoms): 234 s on 8 vCPUs (AMD EPYC).", "RPBE single point of the cleaved cell, in our DFT code (34 atoms): 445 s on 16 vCPUs (AMD EPYC).", "r²SCAN single points of the bicrystal and the perfect crystal, in our DFT code (138 atoms): 1,287 s on 32 vCPUs (AMD EPYC)."]}